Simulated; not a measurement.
{"formula": "C14H16CuN8O10", "space_group": "P-1", "property": "effective masses", "method": {"name": "r²SCAN+rVV10 without spin–orbit coupling or phonons, as the bare bands' conductivity masses, averaged over each edge's carriers at 300 K", "program": "The DFT code and BoltzTraP2 26.3.1", "known_error": "We have no test on magnets or on bands as narrow as its electrons' and holes', whose masses depend strongly on the functional, and whose real carriers often hop as small polarons."}, "notes": ["A carrier's mass is the harmonic mean over directions.", "The distance to the next band is the least at one k-point, among the states within 0.1 eV of the edge.", "A density-of-states mass is that of one band with both spins which would hold as many carriers.", "The moments are held in their order, which a real crystal may have lost at 300 K. Another order, even of nearly the same energy, can halve or double a heavy mass.", "Values are capped at 50 mₑ. A heavier mass is only rough, and the interpolation's noise can make it far too light.", "Coordinates of k are in the reciprocal axes of the conventional cell.", "The remaining notes are on the crystal's structure and ground state.", "r²SCAN binds monovalent Cu in oxides too weakly against divalent Cu and the metal, by about 0.1 eV for each Cu atom in our test against measurement. So it makes Cu₂O unstable against CuO and Cu, though the real one is stable.", "Without a U, the gap in r²SCAN+rVV10 of a compound with moments on an open d shell can be several times too narrow.", "r²SCAN+rVV10 can choose the wrong magnetic order, or give one to a crystal that really has none."], "caution": "Some of these results are doubtful; see the notes after them.", "structure": {"cell": {"a": 6.864, "b": 7.335, "c": 9.742, "alpha": 71.12, "beta": 89.82, "gamma": 76.86}, "sites": [["Cu", "1a", 0, 0, 0], ["C", "2i", 0.2864, 0.669, 0.2136], ["C", "2i", 0.2794, 0.534, 0.7462], ["C", "2i", 0.3035, 0.0895, 0.6403], ["C", "2i", 0.3031, 0.6123, 0.4785], ["C", "2i", 0.3808, 0.9164, 0.8681], ["C", "2i", 0.3966, 0.5239, 0.619], ["C", "2i", 0.4044, 0.588, 0.3594], ["O", "2i", 0.035, 0.2896, 0.047], ["O", "2i", 0.1171, 0.6799, 0.7155], ["O", "2i", 0.2277, 0.8557, 0.1582], ["O", "2i", 0.2467, 0.5453, 0.1613], ["O", "2i", 0.3308, 0.4129, 0.8684], ["N", "2i", 0.1443, 0.1314, 0.7088], ["N", "2i", 0.194, 0.0203, 0.8525], ["N", "2i", 0.354, 0.1157, 0.3018], ["N", "2i", 0.4539, 0.9562, 0.7354], ["H", "2i", 0.0788, 0.639, 0.0299], ["H", "2i", 0.0498, 0.6811, 0.8082], ["H", "2i", 0.1498, 0.3362, 0.0013], ["H", "2i", 0.1483, 0.6963, 0.4612], ["H", "2i", 0.2607, 0.0501, 0.2629], ["H", "2i", 0.3177, 0.1435, 0.5243], ["H", "2i", 0.3146, 0.2663, 0.2503], ["H", "2i", 0.4636, 0.8141, 0.9677]], "relaxed_in": "r²SCAN+rVV10", "starting_structure": "a measured one from the Crystallography Open Database"}, "values": {"electron_mass_mₑ": 4.8, "electron_masses_by_direction_mₑ": {"along [1−11]": 1.7, "at 16° from [10−1]": 25, "at 18° from b": "over 50"}, "electron_density_of_states_mass_mₑ": 4.7, "effective_density_of_conduction_states_at_300_K_per_cm3": 2.6e+20, "conduction_bottom_at": "zone-boundary point k = (0, 0, 0.5)", "distance_to_the_next_conduction_band_of_its_spin_eV": 0.65, "distance_to_the_conduction_bottom_of_the_other_spin_eV": 0.73, "hole_mass_mₑ": 4.5, "hole_masses_by_direction_mₑ": {"at 2° from b": 1.7, "at 15° from [1−11]": 15, "at 18° from [10−1]": "over 50"}, "hole_density_of_states_mass_mₑ": 4.4, "effective_density_of_valence_states_at_300_K_per_cm3": 2.4e+20, "valence_top_at": "zone-boundary point k = (0.5, 0.5, 0)", "distance_to_the_next_valence_band_of_its_spin_eV": 0.85, "distance_to_the_valence_top_of_the_other_spin_eV": 0.19}, "ground_state": {"method": "r²SCAN+rVV10", "program": "dft", "energy_above_hull_meV_per_atom": 224, "magnetic_order": "ferromagnetic", "kind_of_order_is_decided_in_this_method": false}, "notes_on_the_results": {"notes": ["Electrons, whose edge lies at the zone-boundary point k = (0, 0, 0.5): 1.72 mₑ along [1−11], 25.1 at 16° from [10−1] and 180 at 18° from b, with a harmonic mean of 4.79. Their density-of-states mass, that of one band with both spins which would hold as many carriers as all their valleys do, is 4.74 mₑ. At the edge's own wavevector, the next band of its spin lies 0.81 eV higher. Among the states within 0.1 eV of the edge, that vertical distance falls to about 0.65 eV. The other spin's edge lies about 0.73 eV higher.", "Holes, whose edge lies at the zone-boundary point k = (0.5, 0.5, 0): 1.69 mₑ at 2° from b, 14.8 at 15° from [1−11] and 200 at 18° from [10−1], with a harmonic mean of 4.52. Their density-of-states mass, that of one band with both spins which would hold as many carriers as all their valleys do, is 4.44 mₑ. At the edge's own wavevector, the next band of its spin lies 0.95 eV lower. Among the states within 0.1 eV of the edge, that vertical distance falls to about 0.85 eV. The other spin's edge lies about 0.19 eV lower.", "HSE06 puts the valence top at zone-boundary point k = (0, 0.5, 0.5), so the holes' masses may differ from these.", "The gap of these bands, 1.54 eV, is well under HSE06's, 3.70, but HSE06 can overstate the gaps of such compounds, so either may be the nearer.", "The remaining notes are on the crystal's structure and ground state.", "Its volume ends 5% smaller than in the measured structure from which it began. The calculation leaves out thermal and zero-point expansion.", "The magnetic order is undecided, since the lowest states are too close to rank with confidence.", "The gap depends on the order: in r²SCAN+rVV10 and on the same k-points, another state, with opposed spins and no net moment, has a gap that is 0.15 eV wider."]}, "run_times": {"this_property": ["r²SCAN+rVV10 single point with band energies, 5 runs (49 atoms, 120 k-points, spin-polarised): from 58 s (bands at 71 k-points) to 2.9 min (bands at 320 k-points) on 16 vCPUs (AMD EPYC), summing to 9.3 min.", "BoltzTraP2, band interpolation and Boltzmann transport (49 atoms, 3 bands, 365 irreducible k-points): 4 s on 4 vCPUs (Intel Xeon).", "Together these used 2.5 vCPU-hours."]}}